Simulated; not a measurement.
{"formula": "Ni9GaSb2", "space_group": "P4/mmm", "property": "Mössbauer parameters", "of": {"nucleus": "121Sb"}, "method": {"name": "r²SCAN", "program": "dft", "known_error": "In our tests its isomer shifts missed 16 measured ones by 0.5 mm/s on average, and its quadrupole couplings missed 83 measured ones of various elements, three of them Sb's, by 10% in the median."}, "notes": ["The parameters are for atoms at rest. Velocities are for the γ ray of 37.13 keV. The coupling is eQVzz, for the ground level's tabulated quadrupole moment Q of −543 mb (Stone, IAEA, INDC(NDS)-0833, 2021).", "The isomer shift is against InSb, from the density at the nucleus by a straight line that is fitted to the measured shifts of 16 sites. In our tests that line put InSb itself at +0.47 mm/s, and not at zero. How well it ranks similar crystals hasn't been tested.", "Spin–orbit coupling is left out, which can move the gradients at and beside Sb. In our tests it moved some heavy elements' by next to nothing, and Bi's in Bi₂Se₃ by over half."], "structure": {"cell": {"a": 3.652, "c": 10.837}, "sites": [["Ni", "1a", 0, 0, 0], ["Ni", "2e", 0, 0.5, 0.5], ["Ni", "2g", 0, 0, 0.3319], ["Ni", "4i", 0, 0.5, 0.1579], ["Ga", "1c", 0.5, 0.5, 0], ["Sb", "2h", 0.5, 0.5, 0.326]], "relaxed_in": "r²SCAN", "starting_structure": "a calculated one from the Alexandria database"}, "values": {"sites": {"Sb": {"isomer_shift_mm_per_s": 2.9, "quadrupole_coupling_mm_per_s": -0.77, "Vzz_1e21_V_per_m2": 1.76, "asymmetry": 0, "Vzz_axis": "along c"}}}, "ground_state": {"method": "r²SCAN", "program": "dft", "energy_above_hull_meV_per_atom": 13, "magnetic_order": "none"}, "notes_on_the_results": {"notes": ["By Löwdin's projections, Sb's valence shell holds 1.61 s and 3.56 p electrons, of which the p orbital along the axis of Vzz holds 1.17 electrons, and the two across it 1.19 each on average. These counts move charge from anions to cations, so they compare only between sites with like neighbours, and to about 0.03 electron. In our tests an imbalance of under 0.2 electron followed the gradient poorly. In a few test crystals an s electron was worth about −19 mm/s of shift, and a p electron +1."]}, "run_times": {"this_property": ["r²SCAN single point with electric field gradients (12 atoms, 1,296 k-points): 21 s on 16 vCPUs (AMD EPYC).", "r²SCAN single point with electric field gradients (12 atoms, 588 k-points): 34 s on 4 vCPUs (AMD EPYC).", "r²SCAN single point (12 atoms, 588 k-points): 52 s on 4 vCPUs (AMD EPYC).", "Together these used 11 vCPU-minutes."]}}